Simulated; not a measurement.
{"formula": "BaY5Zn6", "space_group": "Cmmm", "property": "optical response and colour of a metal", "method": {"name": "r²SCAN", "program": "dft", "known_error": "In our tests on 21 metals, its reflectance near 633 nm missed the measured one by 4 percentage points in the median, but by 19 to 28 in copper, TiN and AuAl₂, and in an earlier test by 38 in VN."}, "notes": ["The spectrum is that of independent particles, without local fields or spin–orbit coupling. The free electrons' damping isn't calculated, but taken as 0.1 eV. The transitions between bands are smeared by 0.1 eV, and their lifetimes, which would smooth peaks and dips, are left out.", "A reflectance is a flat surface's at normal incidence, and the colour is that of its mirror reflection in daylight. They and ε are means over polarisations. The film is free-standing and has that mean ε, and the sunlight is AM1.5G. The sphere is far smaller than the wavelength, and a value for a range is a mean over photon energy.", "The lowest plasmon is taken as the first energy at which ε₁ rises through zero with an ε₂ under 2, or under 5 if that zero is sharp. The strongest peak of energy loss can lie far higher. Over 8 eV ε₁ often grazes zero, so the plasmon can be many eV wide, and another zero could have counted. Its energy hasn't been tested against measurement."], "values": {"unscreened_plasma_energy_of_free_electrons_eV": 2.98, "least_unscreened_plasma_energy_over_polarisations_eV": 2.65, "polarisation_of_plasmon_and_onset": "along b", "lowest_plasmon_eV": 12.07, "interband_onset_eV": null, "reflectance_percent": {"450 nm": 51, "550 nm": 51, "633 nm": 52, "650 nm": 52}, "permittivity_at_633_nm": {"ε1": -0.19, "ε2": 18}, "interband_ε2": {"0.5 eV": 59, "0.75 eV": 28, "1 eV": 20, "1.25 eV": 21, "1.5 eV": 20, "2 eV": 17, "3 eV": 13, "5 eV": 4.6}, "plasmonic_quality_−ε1/ε2_at_633_nm": 0.01, "colour_CIELAB": {"L*": 77, "a*": 1, "b*": 0, "C*": 1}, "sunlight_absorbed_by_an_opaque_piece_percent": 45, "daylight_through_a_10_nm_film_percent": 27, "width_of_hyperbolic_range_eV": 0.0, "absorption_of_a_small_sphere_in_water_um2_per_um3": {"400 to 700 nm": 17, "700 to 1350 nm": 6.8}, "mean_interband_ε2_from_800_to_2500_nm": 26}, "structure": {"cell": {"a": 5.128, "b": 15.573, "c": 7.244}, "sites": [["Ba", "2a", 0, 0, 0], ["Y", "2d", 0, 0, 0.5], ["Y", "4i", 0, 0.3305, 0], ["Y", "4j", 0, 0.3387, 0.5], ["Zn", "4l", 0, 0.5, 0.276], ["Zn", "8n", 0, 0.1769, 0.2678]], "relaxed_in": "r²SCAN", "starting_structure": "a guess, made by putting other elements into a known structure and scaling its cell"}, "ground_state": {"method": "r²SCAN", "program": "dft", "energy_above_hull_meV_per_atom": 85, "magnetic_order": "none"}, "notes_on_the_results": {"notes": ["The free electrons' plasma energy is 2.98 eV (2.9 along a, 3.3 along b and 2.6 along c). The plasmon is given for light polarised along b, where the crystal conducts best. That polarisation's ε₁ first rises through zero at 1.08 eV, but with an ε₂ of 17 that is too damped to count as a plasmon. The lowest zero that is sharp, or has little loss, is the plasmon at 12.07 eV.", "For light polarised along b, the ε₂ of the transitions between bands is already over 1 at 0.3 eV, the lowest energy that is looked at, so no onset is given. A clear window, in which it stays under 1 just above the plasmon, is looked for only where the plasmon lies under 5 eV.", "At 633 nm, by axis, ε is 0.22 + 18i along a, 0.41 + 17i along b and −1.2 + 17i along c.", "The absorption of a small sphere of it in water has no strong, clear peak between 0.5 and 5 eV, but rises to 107 μm² per μm³ by 5 eV. The sphere's plasmon needs ε₁ near −3.5 and a small ε₂.", "From 1.09 eV to 2.34 eV, ε₁ is negative for one polarisation and positive for another. But to count as hyperbolic it has to be larger in size than ε₂ in both, and no such range is 0.05 eV wide. Within that stretch it comes nearest at 1.15 eV, where ε is −0.15 + 22i along a, 1.7 + 18i along b and −2.2 + 22i along c."]}, "run_times": {"this_property": ["r²SCAN single point with independent-particle optics (12 atoms, 192 k-points, 96-point k-mesh for the optics, 181 bands, k·p interpolation between the k-points): 2.4 min on 4 vCPUs (AMD EPYC)."]}}